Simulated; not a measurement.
{"formula": "Ca4MnF10", "space_group": "R-3m", "property": "magnetic ordering temperature, exchange couplings and magnons", "method": {"name": "r²SCAN+U (U = 1.7 eV on Mn) fit to collinear orders' energies, with a classical Monte Carlo", "program": "The DFT code and UppASD 6.0.2", "known_error": "On oxides and fluorides with a U it was mostly too low, and came within a quarter of the measured ordering temperature for 7 of 9 in our first test but only 1 of 11 in a second, where it gave 0.1 to 2 times the measured one, and it was far too high for a ferromagnetic iodide."}, "notes": ["These values belong to the calculated collinear order, which may well not be the real one, and another order would have others.", "The couplings are from the energies of collinear orders, with the relaxed crystal held. 6 runs were made, in cells of up to 30 atoms. The k-meshes have 24 to 49 points.", "The model leaves out anisotropy, which can hold a collinear order against a small gain.", "The Curie–Weiss temperature is much rougher than an ordering temperature, and can have the wrong sign where couplings compete.", "A coupling's neighbours are the number of such pairs that an atom of its first site has, on average.", "With the same couplings, quantum spins S would have mean-field and Curie–Weiss temperatures (S + 1)/S times as large as these classical ones.", "With a U the couplings and magnons may still be too strong. Classical spins order too low, which can hide that in the temperature.", "The remaining notes are on the crystal's structure and ground state.", "In our tests on five chlorides and bromides, the gap in r²SCAN with a U was up to 1.5 eV too narrow. We have tested no fluoride, whose gap may be several eV too narrow.", "r²SCAN+U can choose the wrong magnetic order, or give one to a crystal that really has none."], "caution": "Some of these results are doubtful; see the notes after them.", "values": {"neel_temperature_K": null, "mean_field_temperature_K": null, "curie_weiss_temperature_K": -23, "model_keeps_the_order": false, "magnon_bandwidth_meV": null, "mean_spins_with_what_they_induce_μB": {"Mn": 5.0}, "chief_couplings": [{"pair": "Mn–Mn", "distance_Å": 3.82, "neighbours": 6, "spins": "67% opposed", "J_meV": -0.98}]}, "structure": {"cell": {"a": 3.817, "c": 46.475}, "sites": [["Ca", "6c", 0, 0, 0.2007], ["Ca", "6c", 0, 0, 0.3978], ["Mn", "3a", 0, 0, 0], ["F", "6c", 0, 0, 0.0472], ["F", "6c", 0, 0, 0.1498], ["F", "6c", 0, 0, 0.2517], ["F", "6c", 0, 0, 0.3479], ["F", "6c", 0, 0, 0.4488]], "relaxed_in": "r²SCAN+U (U = 1.7 eV on Mn)", "starting_structure": "a calculated one from the Alexandria database"}, "ground_state": {"method": "r²SCAN+U", "program": "dft", "energy_above_hull_meV_per_atom": 11, "magnetic_order": "antiferromagnetic"}, "notes_on_the_results": {"notes": ["They are fitted to E = −Σ J e·e over pairs of unit vectors, so a positive J favours parallel spins. There are 2 couplings, out to 15.6 Å, which take in those of longer bonds. Of the couplings, 1 is too small to tell from none, and taken as none. The fit has no separate term for 2 bonds within that reach. The fit misses the energies by 0.00 meV per spin, where those energies span 3.9 meV per spin.", "All of one atom's couplings add up to: Mn +1.96 meV. In such a sum each counts as positive where it favours this order. In the model, parallel spins lie 3.9 meV per spin above this order, with the structure held.", "Cooled in UppASD, the model ends in a spiral or canted state, 0.49 meV per spin below this order. That gain is 33.3% of the cooled state's energy. In that state the Mn–Mn pairs at 3.82 Å that are parallel in this order have a mean cosine of −0.50, and the Mn–Mn pairs at 3.82 Å that are opposed in this order have a mean cosine of −0.50.", "In a classical Monte Carlo (UppASD) the cooled state orders at 3.5 K, against 11 K in mean field. Since that state isn't the collinear order that was calculated, neither of its temperatures is given as a value. In one direction its order has next to no stiffness, since its layers or chains are hardly coupled or since couplings cancel, and a lone layer or chain of such spins never quite orders. So the Monte Carlo's figure is only an estimate: the temperature at which the order spreads across the finite sample that was simulated, or across one of its layers. Whether and where the real crystal orders would depend on its anisotropy and on quantum fluctuations, which are left out."]}, "run_times": {"this_property": ["r²SCAN+U single point, 6 runs (30 atoms, spin-polarised): from 10 s (49 k-points) to 13 s (24 k-points) on 16 vCPUs (AMD EPYC), summing to 70 s.", "UppASD, classical Heisenberg Monte Carlo temperature scan with the model's ground state (2 spins and 6 couplings per cell, supercells of some thousands of spins): 22 s on 16 vCPUs (Intel Xeon).", "Together these used 25 vCPU-minutes."]}}